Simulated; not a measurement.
{"formula": "SrLuCuS3", "space_group": "Cmcm", "property": "band gap under pressure", "method": {"name": "r²SCAN, from cells of slightly less and more volume with the shape and atoms relaxed, at 0 K", "program": "dft", "known_error": "In our tests of r²SCAN on nine mostly stiff crystals without moments, the gap's dE/d ln V was on average 1.0 eV from the measured one and its dE/dP 7 meV per GPa, though a soft crystal's error per GPa can be many times that."}, "notes": ["The remaining notes are on the crystal's structure and ground state.", "r²SCAN puts Cu's and Ag's filled d levels too high, so such a compound's gap is typically 0.6 to 1.1 eV too narrow, and can close."], "caution": "Some of these results are doubtful; see the notes after them.", "structure": {"cell": {"a": 3.889, "b": 12.977, "c": 10.01}, "sites": [["Sr", "4c", 0, 0.2518, 0.25], ["Lu", "4a", 0, 0, 0], ["Cu", "4c", 0, 0.5283, 0.25], ["S", "4c", 0, 0.9256, 0.25], ["S", "8f", 0, 0.3653, 0.5648]], "relaxed_in": "r²SCAN", "starting_structure": "a measured one from the Crystallography Open Database"}, "values": {"gap_slope_with_pressure_meV_per_GPa": -18.5, "gap_slope_with_log_volume_eV": 1.16, "least_direct_gap_slope_with_log_volume_eV": 0.23, "hydrostatic_bulk_modulus_GPa": 62.7}, "ground_state": {"method": "r²SCAN", "program": "dft", "energy_above_hull_meV_per_atom": 0, "band_gap_eV": 1.55, "magnetic_order": "none"}, "notes_on_the_results": {"notes": ["With 2% less and more volume (steps of 0.02 in ln V), and the shape and atoms relaxed, the pressure changes by +1.31 and −1.20 GPa, which is a bulk modulus of 62.7 GPa. Each 1% of volume changes a by 0.25%, b by 0.41% and c by 0.34%.", "The r²SCAN gap changes by −25 meV when squeezed and by +21 meV when stretched, so dE/d ln V is 1.16 eV and dE/dP is −18.5 meV per GPa.", "The least direct gap changes by −6 meV when squeezed and by +4 meV when stretched, so its dE/d ln V is 0.23 eV and its dE/dP is −3.7 meV per GPa.", "A slope of under 1 eV in the volume is within the method's error, so even its sign is unsure.", "The remaining notes are on the crystal's structure and ground state.", "An estimate puts this formula's other structure higher. It rests on a stored DFT result in the DFT code's r²SCAN+rVV10, shifted by a fit to the scale of the DFT code's r²SCAN. Only the shift depends on a structure that a learned potential relaxed."]}, "run_times": {"this_property": ["r²SCAN relaxation in a fixed cell, 6 runs (12 atoms, 160 k-points): from 8 s (1 step) to 20 s (4 steps) on 16 vCPUs (AMD EPYC), summing to 95 s.", "r²SCAN single point with band energies, 3 runs (12 atoms, 48 k-points): from 17 s (bands at 31 k-points) to 19 s (bands at 28 k-points) on 4 vCPUs (AMD EPYC), summing to 54 s.", "Together these used 29 vCPU-minutes."]}}